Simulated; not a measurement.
{"formula": "CuInZrS3", "space_group": "P2_1/m", "property": "band gap under pressure", "method": {"name": "r²SCAN, from cells of slightly less and more volume with the shape and atoms relaxed, at 0 K", "program": "dft", "known_error": "In our tests of r²SCAN on nine mostly stiff crystals without moments, the gap's dE/d ln V was on average 1.0 eV from the measured one and its dE/dP 7 meV per GPa, though a soft crystal's error per GPa can be many times that."}, "notes": ["The remaining notes are on the crystal's structure and ground state.", "r²SCAN puts Cu's and Ag's filled d levels too high, so such a compound's gap is typically 0.6 to 1.1 eV too narrow, and can close."], "caution": "Some of these results are doubtful; see the notes after them.", "values": {"gap_slope_with_pressure_meV_per_GPa": -23.2, "gap_slope_with_log_volume_eV": 0.85, "least_direct_gap_slope_with_log_volume_eV": 0.56, "hydrostatic_bulk_modulus_GPa": 36.7}, "structure": {"cell": {"a": 7.804, "b": 3.725, "c": 9.836, "beta": 112.27}, "sites": [["Cu", "2e", 0.0765, 0.25, 0.1023], ["In", "2e", 0.2819, 0.25, 0.8049], ["Zr", "2e", 0.6973, 0.25, 0.6631], ["S", "2e", 0.0774, 0.25, 0.3362], ["S", "2e", 0.5534, 0.25, 0.3725], ["S", "2e", 0.7623, 0.25, 0.9333]], "relaxed_in": "r²SCAN", "starting_structure": "a calculated one from the Open Quantum Materials Database"}, "ground_state": {"method": "r²SCAN", "program": "dft", "energy_above_hull_meV_per_atom": 49, "band_gap_eV": 0.67, "magnetic_order": "none"}, "notes_on_the_results": {"notes": ["With 2% less and more volume (steps of 0.02 in ln V), and the shape and atoms relaxed, the pressure changes by +0.78 and −0.69 GPa, which is a bulk modulus of 36.7 GPa. Each 1% of volume changes a by 0.61%, b by 0.18% and c by 0.35%, and the angles too.", "The r²SCAN gap changes by −16 meV when squeezed and by +18 meV when stretched, so dE/d ln V is 0.85 eV and dE/dP is −23.2 meV per GPa.", "The least direct gap changes by −11 meV when squeezed and by +11 meV when stretched, so its dE/d ln V is 0.56 eV and its dE/dP is −15.2 meV per GPa.", "A slope of under 1 eV in the volume is within the method's error, so even its sign is unsure."]}, "run_times": {"this_property": ["r²SCAN relaxation in a fixed cell, 9 runs (12 atoms, 144 k-points): from 6 s (1 step) to 38 s (6 steps) on 16 vCPUs, summing to 3.0 min.", "r²SCAN single point with band energies, 3 runs (12 atoms): from 6 s (100 k-points, bands at 46 k-points) to 6 s (84 k-points, bands at 64 k-points) on 16 vCPUs (AMD EPYC), summing to 18 s.", "Together these used 53 vCPU-minutes."]}}